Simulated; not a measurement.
{"formula": "Zr2Se3", "space_group": "C2/m", "property": "band gap", "method": {"name": "HSE06, without phonons or spin–orbit coupling", "program": "dft", "known_error": "In our tests HSE06 closed several narrow gaps, of up to 0.3 eV, and an optical one of 0.75 eV. A zero can also be false where the real crystal has a lower symmetry."}, "notes": ["The calculation keeps the crystal's symmetry, so it could miss a gap that needs orbitals or charges to order, or atoms to pair.", "The remaining notes are on the crystal's structure and ground state.", "The crystal lies 12 meV per atom above another structure of this formula, one built by analogy with a form of Hf₂Se₃, in space group Cc."], "values": {"band_gap_eV": 0.0}, "structure": {"cell": {"a": 6.541, "b": 11.31, "c": 6.65, "beta": 109.07}, "sites": [["Zr", "2a", 0, 0, 0], ["Zr", "2d", 0, 0.5, 0.5], ["Zr", "4g", 0, 0.3275, 0], ["Se", "4i", 0.2443, 0, 0.7473], ["Se", "8j", 0.2498, 0.3301, 0.7366]], "relaxed_in": "r²SCAN", "starting_structure": "a calculated one from the Materials Project"}, "ground_state": {"method": "r²SCAN", "program": "dft", "energy_above_hull_meV_per_atom": 12, "band_gap_eV": 0.0, "magnetic_order": "none"}, "run_times": {"this_property": ["HSE06 single point with band energies (10 atoms, 4×4×4 k-mesh, bands at 10 k-points): 2.3 min on 16 vCPUs (AMD EPYC)."]}}